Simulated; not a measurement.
{"formula": "TaNbCo", "space_group": "Fmmm", "property": "optical response and colour of a metal", "method": {"name": "r²SCAN", "program": "dft", "known_error": "In our tests on 21 metals, its reflectance near 633 nm missed the measured one by 4 percentage points in the median, but by 19 to 28 in copper, TiN and AuAl₂, and in an earlier test by 38 in VN."}, "notes": ["The spectrum is that of independent particles, without local fields or spin–orbit coupling. The free electrons' damping isn't calculated, but taken as 0.1 eV. The transitions between bands are smeared by 0.1 eV, and their lifetimes, which would smooth peaks and dips, are left out.", "A reflectance is a flat surface's at normal incidence, and the colour is that of its mirror reflection in daylight. They and ε are means over polarisations. The film is free-standing and has that mean ε, and the sunlight is AM1.5G. The sphere is far smaller than the wavelength, and a value for a range is a mean over photon energy.", "The lowest plasmon is taken as the first energy at which ε₁ rises through zero with an ε₂ under 2, or under 5 if that zero is sharp. The strongest peak of energy loss can lie far higher. Over 8 eV ε₁ often grazes zero, so the plasmon can be many eV wide, and another zero could have counted. Its energy hasn't been tested against measurement."], "values": {"unscreened_plasma_energy_of_free_electrons_eV": 3.55, "least_unscreened_plasma_energy_over_polarisations_eV": 3.4, "polarisation_of_plasmon_and_onset": "along b", "lowest_plasmon_eV": 20.62, "interband_onset_eV": null, "reflectance_percent": {"450 nm": 57, "550 nm": 59, "633 nm": 62, "650 nm": 62}, "permittivity_at_633_nm": {"ε1": -3.0, "ε2": 30}, "interband_ε2": {"0.5 eV": 110, "0.75 eV": 69, "1 eV": 54, "1.25 eV": 47, "1.5 eV": 42, "2 eV": 29, "3 eV": 22, "5 eV": 13}, "plasmonic_quality_−ε1/ε2_at_633_nm": 0.1, "colour_CIELAB": {"L*": 81, "a*": 1, "b*": 2, "C*": 2}, "sunlight_absorbed_by_an_opaque_piece_percent": 36, "daylight_through_a_10_nm_film_percent": 16, "width_of_hyperbolic_range_eV": 0.0, "absorption_of_a_small_sphere_in_water_um2_per_um3": {"400 to 700 nm": 11, "700 to 1350 nm": 3.3}, "mean_interband_ε2_from_800_to_2500_nm": 60}, "structure": {"cell": {"a": 4.986, "b": 8.475, "c": 8.716}, "sites": [["Ta", "8i", 0, 0, 0.161], ["Nb", "8h", 0, 0.3399, 0], ["Co", "8f", 0.25, 0.25, 0.25]], "relaxed_in": "r²SCAN", "starting_structure": "a calculated one, made by putting other elements into a structure from the Materials Project or the Crystallography Open Database and relaxing it with the learned potential PET-OMat"}, "ground_state": {"method": "r²SCAN", "program": "dft", "energy_above_hull_meV_per_atom": 0, "magnetic_order": "none"}, "notes_on_the_results": {"notes": ["The free electrons' plasma energy is 3.55 eV (3.4 along a, 3.8 along b and 3.4 along c). The plasmon is given for light polarised along b, where the crystal conducts best. That polarisation's ε₁ first rises through zero at 1.01 eV, but with an ε₂ of 58 that is too damped to count as a plasmon. The lowest zero that is sharp, or has little loss, is the plasmon at 20.62 eV.", "For light polarised along b, the ε₂ of the transitions between bands is already over 1 at 0.3 eV, the lowest energy that is looked at, so no onset is given. A clear window, in which it stays under 1 just above the plasmon, is looked for only where the plasmon lies under 5 eV.", "At 633 nm, depending on the polarisation, it reflects 60% along a, 62% along b and 63% along c, a contrast of 3 points.", "The absorption of a small sphere of it in water has no strong, clear peak between 0.5 and 5 eV, but rises to 40 μm² per μm³ by 5 eV. The sphere's plasmon needs ε₁ near −3.5 and a small ε₂.", "From 0.94 eV to 1.59 eV, ε₁ is negative for one polarisation and positive for another, and that is the widest of several such stretches. But to count as hyperbolic it has to be larger in size than ε₂ in both, and no such range is 0.05 eV wide. Within that stretch it comes nearest at 1.44 eV, where ε is −4.5 + 46i along a, −4.0 + 48i along b and 2.7 + 38i along c."]}, "run_times": {"this_property": ["r²SCAN single point with independent-particle optics (6 atoms, 9×9×9 k-mesh, 103 bands, k·p interpolation between the k-points): 99 s on 4 vCPUs (AMD EPYC)."]}}